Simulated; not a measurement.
{"formula": "Sr3(PO4)2", "space_group": "R-3m", "property": "Seebeck coefficient against doping and temperature", "of": {"carriers": "electrons"}, "method": {"name": "Boltzmann equation at a constant relaxation time, on HSE06's bands with spin–orbit coupling, as our own script fitted them to its levels and r²SCAN's", "program": "The DFT code and BoltzTraP2 26.3.1"}, "notes": ["BoltzTraP2 interpolated the bands from 86 k-points that symmetry leaves distinct, and misses further points near the edges by about 1 meV.", "Each mass is that of one parabolic band with as many electrons and the same conductivity or Seebeck coefficient.", "The values without an axis are for grains of all orientations side by side.", "While one sign of carrier conducts, the coefficient depends on how the relaxation time changes with energy, and not on its length. The second set of values has scattering in proportion to the density of states, which in doped crystals missed measurements by more, nearly always falling short, and sometimes had the wrong sign.", "Doping only moves the Fermi level in the static crystal's bands, which is crude at 10²¹ per cm³. Phonon drag and polarons are left out, and whether the crystal can be so doped or so heated isn't calculated.", "The remaining notes are on the crystal's structure and ground state.", "The gap in r²SCAN is typically 20 to 30% too narrow, by our tests."], "caution": "Some of these results are doubtful; see the notes after them.", "structure": {"cell": {"a": 5.391, "c": 19.821}, "sites": [["Sr", "3a", 0, 0, 0], ["Sr", "6c", 0, 0, 0.2066], ["P", "6c", 0, 0, 0.4067], ["O", "6c", 0, 0, 0.3294], ["O", "18h", 0.156, 0.844, 0.5668]], "relaxed_in": "r²SCAN", "starting_structure": "a measured one from the Crystallography Open Database"}, "values": {"net_doping_per_cm3": [1e+18, 1e+19, 1e+20, 1e+21], "seebeck_coefficient_microvolt_per_K": {"300 K": [-389, -200, -66, -45], "600 K": [-494, -301, -146, -84], "900 K": [-586, -391, -221, -119]}, "seebeck_coefficient_with_scattering_by_density_of_states_microvolt_per_K": {"300 K": [-340, -158, -35, -1], "600 K": [-429, -236, -66, 22], "900 K": [-489, -293, -110, 9]}, "seebeck_coefficient_by_axis_microvolt_per_K": {"a": {"300 K": [-389, -200, -65, -52], "600 K": [-493, -299, -144, -94], "900 K": [-588, -393, -224, -130]}, "c": {"300 K": [-390, -200, -70, -30], "600 K": [-498, -304, -150, -60], "900 K": [-584, -388, -215, -91]}}, "conductivity_over_relaxation_time_1e18_per_ohm_m_s": {"300 K": [0.062, 0.62, 5.9, 31], "600 K": [0.058, 0.57, 5.1, 29], "900 K": [0.048, 0.47, 4.3, 28]}, "conductivity_over_relaxation_time_by_axis_1e18_per_ohm_m_s": {"a": {"300 K": [0.066, 0.66, 6.2, 31], "600 K": [0.061, 0.6, 5.4, 31], "900 K": [0.05, 0.5, 4.5, 30]}, "c": {"300 K": [0.055, 0.55, 5.3, 31], "600 K": [0.052, 0.51, 4.7, 26], "900 K": [0.043, 0.43, 3.9, 23]}}, "fermi_level_above_the_conduction_band_bottom_eV": {"300 K": [-0.05, 0.02, 0.17, 0.38], "600 K": [-0.16, -0.04, 0.13, 0.36], "900 K": [-0.31, -0.13, 0.07, 0.34]}, "conductivity_mass_in_electron_masses": {"300 K": [0.45, 0.45, 0.48, 0.92], "600 K": [0.49, 0.49, 0.55, 0.97], "900 K": [0.59, 0.6, 0.66, 1.0]}, "seebeck_mass_in_electron_masses": {"300 K": [0.44, 0.45, 0.49, 1.5], "600 K": [0.5, 0.51, 0.63, 1.5], "900 K": [0.69, 0.7, 0.83, 1.5]}, "highest_power_factor_over_relaxation_time_1e10_W_per_m_K2_s": {"300 K": 7.3, "600 K": 21, "900 K": 39}, "doping_at_that_power_factor_per_cm3": {"300 K": 6e+20, "600 K": 8e+20, "900 K": 1e+21}, "seebeck_coefficient_at_that_power_factor_microvolt_per_K": {"300 K": -57, "600 K": -90, "900 K": -119}, "with_a_coefficient_of_at_least_100_microvolt_per_K": {"highest_power_factor_over_relaxation_time_1e10_W_per_m_K2_s": {"300 K": 2.8, "600 K": 20}, "doping_at_that_power_factor_per_cm3": {"300 K": 3e+19, "600 K": 6e+20}, "seebeck_coefficient_at_that_power_factor_microvolt_per_K": {"300 K": -129, "600 K": -100}}, "gap_of_these_bands_eV": 7.43}, "ground_state": {"method": "r²SCAN", "program": "dft", "energy_above_hull_meV_per_atom": 0, "magnetic_order": "none"}, "notes_on_the_results": {"notes": ["The bands are r²SCAN's, corrected by a fit to HSE06's own levels at 48 k-points. Near the edges the fit misses a point that is left out of it by about 3 meV, on average.", "The bands have a gap of 7.43 eV, against a gap of 6.44 eV in r²SCAN with spin–orbit coupling.", "Within 0.3 eV of their bottom, the conduction bands have minima at Γ (one valley) and at the zone-boundary point k = (0, 0, 1.5) (one valley, 0.28 eV higher). Here k is in the reciprocal axes of the conventional cell. Valleys with a barrier of under 15 meV between them count as one.", "The highest power factor is sought among the dopings of 10¹⁷ to 10²¹ per cm³ that give the coefficient the carriers' own sign, and leave the Fermi level within 0.5 eV of the gap. At 900 K it is still rising at one of those limits. At 300 and 600 K its coefficient is under 100 μV/K in size, so the carriers' own conduction of heat would leave a poor thermoelectric."], "on_the_method": {"known_error": "In our only tests with gaps over 1 eV in r²SCAN, on three oxides and TiCoSb, whose gaps reach 2.2 eV, it fell short of all 14 measured coefficients, typically by a third."}}, "run_times": {"this_property": ["r²SCAN+SOC single point with band energies, 5 runs (13 atoms, 108 k-points): from 7 s (bands at 5 k-points) to 19 s (bands at 66 k-points) on 16 vCPUs (AMD EPYC), summing to 63 s.", "Gaussian-process model of a hybrid's correction to the bands, 3 runs: 1 s each on 4 vCPUs (Intel Xeon), summing to 3 s.", "HSE06+SOC single point with band energies, 2 runs (13 atoms, 25 k-points, light settings): 1.7 min (bands at 19 k-points) and 1.9 min (bands at 24 k-points) on 16 vCPUs (AMD EPYC).", "BoltzTraP2, band interpolation and Boltzmann transport (13 atoms, 12 bands, 86 irreducible k-points): 6 s on 4 vCPUs (Intel Xeon).", "BoltzTraP2, band interpolation and search for valleys (13 atoms, 12 bands, 86 irreducible k-points): 3 s on 4 vCPUs (AMD EPYC).", "Together these used 75 vCPU-minutes."]}}